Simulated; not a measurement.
{"formula": "Sr3Y(BO3)3", "space_group": "R-3", "property": "lattice thermal conductivity", "of": {"temperature_K": 300}, "method": {"name": "the phonons' Boltzmann equation with three-phonon, four-phonon and isotope scattering, and wave-like tunnelling between branches, on forces from r²SCAN", "program": "The DFT code, phono3py 4.13 and FourPhonon 1.3, with our own scripts for the force constants", "known_error": "In our test of r²SCAN near 300 K on 7 crystals with such strongly damped phonons, it was typically a factor of 1.4 from the measured value, and mostly too low."}, "notes": ["The crystal is taken as perfectly ordered, and any mixing of its elements on one kind of site, as in a solid solution, would usually lower the conductivity, and greatly if their masses differ widely.", "The conductivity is a mean over directions, for the perfect lattice as it is at 0 K, whether or not that survives to this temperature.", "The force constants were fitted to the forces in 48 randomly displaced supercells, with Born charges found by perturbation theory with r²SCAN.", "The strongest bonds set the cubic forces' share, which says little of a loosely held atom.", "The carriers' medians are weighted by the heat that each mode carries, and that of the free path needn't be the product of the other two. These medians follow whichever modes still carry the heat, so more scattering can raise them.", "Branches are counted from the lowest at each wavevector.", "The phonons' mesh has 135 wavevectors, and a listed mode's share of the heat is that of all its equivalent wavevectors together. The modes nearest Γ also stand for the longer waves that the mesh misses, so their shares, and those of the lowest frequencies, depend on the mesh. The four-phonon rates are sampled at random, so the lifetime and share of a mode that is scattered mostly that way can be far off.", "Tunnelling between branches is in the conductivity, and is left out of the shares of the heat and of the medians.", "The grains' walls are taken to scatter every phonon. The values by axis within one grain have the bulk crystal's tunnelling.", "An element's sites are numbered in the order in which the structure lists them.", "Wavevectors q are in the reciprocal axes of the conventional cell.", "The remaining notes are on the crystal's structure and ground state.", "The gap in r²SCAN is typically 20 to 30% too narrow, by our tests."], "caution": "Some of these results are doubtful; see the notes after them.", "values": {"conductivity_W_per_m_K": 1.1, "conductivity_by_axis_W_per_m_K": {"a": 0.99, "b": 0.99, "c": 1.3}, "isotopically_pure_conductivity_W_per_m_K": 1.1, "conductivity_in_100_nm_grains_W_per_m_K": 1.0, "conductivity_by_axis_within_one_100_nm_grain_W_per_m_K": {"a": 0.92, "b": 0.92, "c": 1.2}, "frequency_below_which_heat_is_carried_in_100_nm_grains_cm-1": {"50%": 46, "90%": 227}, "percent_of_heat_by_the_lowest_three_branches_in_100_nm_grains": 69, "lattice_thermal_diffusivity_mm2_per_s": 0.5, "isochoric_heat_capacity_MJ_per_m3_K": 2.2, "heat_carriers": {"median_free_path_nm": 9.8, "median_speed_km_per_s": 2.6, "median_lifetime_ps": 2.9, "percent_of_heat_capacity_that_carries_half_the_heat": 0.51}, "frequency_below_which_heat_is_carried_cm-1": {"50%": 44, "90%": 209}, "percent_of_heat_by_frequency_cm-1": {"0 to 50": 58, "50 to 100": 20, "100 to 150": 7, "150 to 200": 4, "200 to 250": 3, "250 to 300": 2, "300 to 350": 2, "over 350": 3}, "percent_of_heat_by_branch": {"1": 34, "2": 32, "3": 7, "4": 1, "5": 1, "6": 1, "7 to 96": 24}, "modes_that_carry_the_most_heat": [{"branch": 1, "at": "q = (1/3, 0, 0)", "equivalent_wavevectors": 6, "frequency_cm-1": 27, "speed_km_per_s": 2.6, "lifetime_ps": 8.5, "percent_of_heat": 8.7}, {"branch": 2, "at": "q = (1/3, 0, 0)", "equivalent_wavevectors": 6, "frequency_cm-1": 35, "speed_km_per_s": 3.5, "lifetime_ps": 4.9, "percent_of_heat": 8.6}, {"branch": 1, "at": "q = (1/3, 0, 1/5)", "equivalent_wavevectors": 6, "frequency_cm-1": 38, "speed_km_per_s": 3.1, "lifetime_ps": 6.3, "percent_of_heat": 6.8}, {"branch": 2, "at": "q = (1/3, 0, 1/5)", "equivalent_wavevectors": 6, "frequency_cm-1": 40, "speed_km_per_s": 3.0, "lifetime_ps": 5.1, "percent_of_heat": 5.3}, {"branch": 2, "at": "q = (0, 1/3, 1/5)", "equivalent_wavevectors": 6, "frequency_cm-1": 38, "speed_km_per_s": 2.8, "lifetime_ps": 5.2, "percent_of_heat": 4.9}, {"branch": 1, "at": "q = (0, 0, 1/5)", "equivalent_wavevectors": 2, "frequency_cm-1": 23, "speed_km_per_s": 3.2, "lifetime_ps": 14, "percent_of_heat": 4.7}, {"branch": 2, "at": "q = (0, 0, 1/5)", "equivalent_wavevectors": 2, "frequency_cm-1": 23, "speed_km_per_s": 3.2, "lifetime_ps": 14, "percent_of_heat": 4.7}, {"branch": 1, "at": "q = (0, 1/3, 1/5)", "equivalent_wavevectors": 6, "frequency_cm-1": 33, "speed_km_per_s": 2.8, "lifetime_ps": 4.2, "percent_of_heat": 3.7}], "heat_capacity_weighted_anharmonic_linewidth_percent_of_frequency": 5.4, "cubic_forces_at_classical_thermal_displacements_percent_of_harmonic": 14, "four_phonon_percent_of_heat_carrying_phonons_scattering": 22, "tunnelling_percent_of_conductivity": 44}, "measured": ["Measured: thermal conductivity 1.4 W/(m K) (undoped host)."], "structure": {"cell": {"a": 12.372, "c": 9.382}, "sites": [["Sr", "18f", 0.0418, 0.4647, 0.3132], ["Y", "3a", 0, 0, 0], ["Y", "3b", 0, 0, 0.5], ["B", "18f", 0.0561, 0.2013, 0.2378], ["O", "18f", 0.0068, 0.7408, 0.8072], ["O", "18f", 0.0465, 0.8797, 0.1443], ["O", "18f", 0.0584, 0.1763, 0.3816]], "relaxed_in": "r²SCAN", "starting_structure": "a calculated one from the Materials Project"}, "ground_state": {"method": "r²SCAN", "program": "dft", "energy_above_hull_meV_per_atom": 7, "magnetic_order": "none"}, "notes_on_the_results": {"notes": ["The conductivity would be 18% higher without four-phonon scattering, and unchanged in the relaxation-time approximation.", "Our own correction for the longest sound waves, which phono3py's mesh samples poorly, gives 11% of the conductivity.", "Tunnelling isn't calculated again for the mean values without four-phonon scattering, with one isotope of each element and in grains, but is held at 0.48 W/(m K).", "By the fitted force constants, the lowest optical mode at Γ is 70 cm⁻¹, with 57% of its kinetic energy on Sr and 42% on O (28% on O1); and the lowest mode of the waves that double the cell, at q = (1/2, 0, 1/2), is 56 cm⁻¹, with 65% of its kinetic energy on Sr, 21% on O (11% on O3) and 11% on Y (11% on Y2).", "At 300 K its phonons are strongly damped. Heat then also shifts their frequencies, which is left out, and can change the value by a third or more.", "A separate calculation of its harmonic spectrum, by frozen waves, found no imaginary mode at its own wavevectors."]}, "run_times": {"this_property": ["Drawing of randomly displaced supercells: 3 s on 4 vCPUs (Intel Xeon).", "r²SCAN single point, 50 runs: from 12 s (96 atoms, 4 k-points) to 57 s (160 atoms, 2×2×2 k-mesh) on 16 vCPUs (AMD EPYC), summing to 17 min.", "r²SCAN single point, 2 runs (96 atoms, 2 k-points): 25 to 27 s each on 4 vCPUs (AMD EPYC).", "r²SCAN DFPT permittivity and Born charges with their ground state (32 atoms, 3×3×3 k-mesh, further k-points of its own for the field's response): 23 s on 16 vCPUs (AMD EPYC).", "phono3py and FourPhonon, phonon Boltzmann transport with three-phonon scattering and randomly sampled four-phonon processes, after a fit of force constants to given forces (32 atoms, 135 three-phonon q-points): 5.0 min on 16 vCPUs (AMD EPYC).", "Together these used 6.0 vCPU-hours."]}}